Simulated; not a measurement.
{"step": "cyclo[CH2CH2CH2CHCHCH]* → chd* + H*", "abbreviations": {"chd": "1,3-cyclohexadiene, C6H8"}, "face": "TiSi(210)", "about": "Part of a network of reactions for the thermal atomic layer deposition of TiSi on itself. The slab was cut from the crystal at rev-vdW-DF2's lattice (a = 6.520, b = 3.632, c = 4.994 Å), and is 8.2 Å thick, with its lowest 56% of atoms held and Si outermost. In rev-vdW-DF2 it had the lowest surface energy of 38 endings of 9 low-index faces that aren't polar, each in its smallest cell, at chemical potentials midway between those of the film's equilibria with its two neighbouring solids. In rev-vdW-DF2's tests of this slab with Cl, CO and an adatom, a finer k-mesh than the energies' moved an energy of adsorption by up to 0.005 eV (0.3%), a wider cell (where the site was the same) by 0.006 eV (0.4%), and more held layers by 0.03 eV (1.6%), where the percentages are of those energies' mean size.", "method": "Plane-wave PAW DFT in our DFT code. rev-vdW-DF2 made the structures and vibrations, from starts that learned potentials proposed, and r²SCAN+rVV10, optB88-vdW and RPBE are single points on those structures. optB88-vdW is close kin to rev-vdW-DF2, so their agreement shows little, and RPBE has no dispersion, so it binds large fragments too weakly. A star marks what is adsorbed. Each fragment is alone in its cell on a clean face, where a film that grows is crowded and rough. Energies are electronic, with no zero-point energy unless they say so. The slab is Ti32Si32, with its lowest 36 atoms held, in a cell of 0.97 nm² by 25 Å, with a dipole correction. Its k-mesh is 2×2 shifted for structures and 3×3 shifted for energies, which are extrapolated from a Gaussian smearing of 0.2 eV. Each energy had a search for lower electronic states. rev-vdW-DF2's also tested for a magnet, and the other methods have spin only where it found one. Wavenumbers are with the slab held still, so by the reduced mass the stretch of a bond to one of its atoms is too low, by up to about half where that atom is much the lighter. Reactants and products are each at their lowest found, and apart, from runs that aren't among those timed here. Atoms count as bonded within 1.22 times the sum of their covalent radii plus 0.1 Å, and hollows of different stacking aren't told apart.", "search": "The learned potential PET-MAD began 18 scans and 40 guesses with the bonds half made, and refined the lowest, which it also tried at 24 other places. Another learned potential climbed from 32 copies of the lowest tops. DFT tried 4 of the lowest paths, and a lower one may exist. Moves between sites and conformers are taken to be faster than the step. One calculator jumped between all these structures, which is the likely cause of any warning on its trajectory's energy.", "known_errors": ["Against 15 barriers of small molecules on Ru, Rh, Ir and NiAl, derived from measurements (three are those of functionals that match molecular beams, one of them RPBE), the mean absolute error was 0.41 eV (46% of the mean size) in rev-vdW-DF2, 0.50 (55%) in r²SCAN+rVV10, 0.35 (39%) in optB88-vdW and 0.16 (18%) in RPBE. On average rev-vdW-DF2 put the 7 from the gas 0.56 eV (77%) too low, the 5 splittings on the surface 0.29 eV (31%) too low and the 3 recombinations 0.28 eV (22%) too high. In rev-vdW-DF2, 29 differences between them of over 0.2 eV (0.87 on average) were 58% off, and 86% had the right sign. So rev-vdW-DF2 missed our pass mark (0.2 eV and 25%, with differences under 50% off and 85% right in sign). RPBE met it. Trends between faces are barely tested. No measured case had a halogen, a precursor or a large ligand, or was on Mo or a silicide.", "A random 162 steps were searched again on PET-MAD alone, about three times as hard and from another seed. In rev-vdW-DF2 its top was over 0.1 eV lower (about 14% of a typical barrier) in 24, and that much higher in 11. Only 10 of the lower ones were converged saddles that lead to the products, and those were at most 0.5 eV lower.", "As a test of the program alone, VASP made r²SCAN+rVV10 single points on the same structures for 1099 steps of smaller fragments without spin. Its barriers differed from our DFT code's by a mean 0.004 eV (0.6% of their mean size), and by at most 0.03."], "outcome": "The top is a saddle that was converged on DFT's forces, with a negative curvature along its mode. DFT relaxations from its two sides gave the structures before and after it. Those could stop at 0.05 eV/Å, so either may be a shelf and no true minimum.", "top_above_the_reactants_eV": {"rev-vdW-DF2": 0.81, "r²SCAN+rVV10": 0.88, "optB88-vdW": 0.91, "RPBE": 1.0, "range": "0.19 eV, 21% of their mean size (0.10 eV without RPBE)"}, "reaction_energy_eV": {"rev-vdW-DF2": 0.23, "r²SCAN+rVV10": 0.29, "optB88-vdW": 0.3, "RPBE": 0.48, "range": "0.25 eV, 77% of their mean size (0.07 eV without RPBE)", "signs": "agree"}, "rates": {"about": "By transition-state theory, at kT/h over the highest in free energy of the top and the two sides, with no tunnelling, diffusion or count of equivalent paths. Where two fragments meet, a constant is per site, and is to be multiplied by both coverages. The adsorbate's atoms vibrate harmonically on a rigid slab, with imaginary modes and those under 50 cm⁻¹ raised to that, which understates the entropy of what is loosely bound.", "°C": [200, 300, 400], "forward": {"rev-vdW-DF2_zero_point_change_to_the_top_eV": -0.16, "rev-vdW-DF2_prefactor_over_the_top_at_300_°C_per_s": "2.4e+12", "log10_rate_constant_per_s": {"rev-vdW-DF2": [5.4, 6.7, 7.5], "r²SCAN+rVV10": [4.7, 6.0, 7.0], "optB88-vdW": [4.4, 5.8, 6.8], "RPBE": [3.4, 5.0, 6.1], "range": [2.0, 1.7, 1.4], "range_without_RPBE": [1.0, 0.9, 0.7]}}, "backward": {"rev-vdW-DF2_zero_point_change_to_the_top_eV": -0.02, "rev-vdW-DF2_prefactor_over_the_top_at_300_°C_per_s": "4.9e+12", "log10_rate_constant_per_s": {"rev-vdW-DF2": [6.7, 7.8, 8.6], "r²SCAN+rVV10": [6.6, 7.7, 8.5], "optB88-vdW": [6.4, 7.6, 8.4], "RPBE": [7.3, 8.3, 9.0], "range": [0.9, 0.7, 0.6], "range_without_RPBE": [0.3, 0.2, 0.2]}}}, "in_rev-vdW-DF2": {"apart": {"cyclo[CH2CH2CH2CHCHCH]*": "C to 1 Ti; C to 1 Si", "chd*": "C to 2 Ti; C to 1 Ti (×2); C to 1 Si", "H*": "H to 1 Si and 2 Ti"}, "along_the_path": {"before": {"eV_against_the_top_on_the_structures_mesh": -0.42, "parting_C11–H12_Å": 1.15, "bonded": "C to 1 Ti (×3); C to 1 Si; H to 1 Ti"}, "top": {"eV_against_the_top_on_the_structures_mesh": 0.0, "parting_C11–H12_Å": 1.69, "bonded": "C to 2 Ti; C to 1 Si; C to 1 Ti (×2); H to 1 Si and 1 Ti"}, "after": {"eV_against_the_top_on_the_structures_mesh": 0.0, "parting_C11–H12_Å": 1.88, "bonded": "C to 2 Ti; C to 1 Si; C to 1 Ti (×2); H to 1 Si and 1 Ti"}}, "at_the_top": {"bonds_to_the_slab_Å": {"C1–Ti(s)": [2.54, 2.57], "C3–Si(s)": [1.96], "C11–Ti(s)": [2.47], "H12–Si(s)": [1.74], "H12–Ti(s)": [1.85], "C14–Ti(s)": [2.33]}, "own_bonds_Å": {"C1–C3": 1.5, "C3–C5": 1.53, "C5–C8": 1.53, "C8–C11": 1.53, "C1–C14": 1.42, "C11–C14": 1.42}, "bader_charge_e": -1.3, "bader_charges_e": {"C1": -0.29, "C3": -0.54, "C5": 0.05, "C8": 0.04, "C11": -0.14, "C14": -0.16}, "work_function_eV": {"clean": 4.59, "with_it": 3.78}, "d_band_centre_of_the_bonded_atoms_when_clean_eV": 1.05, "largest_move_of_a_slab_atom_Å": 0.31, "wavenumbers_cm-1": "377i 86 111 135 177 245 274 349 443 512 525 576 627 726 790 820 861 905 919 966 1004 1021 1046 1058 1075 1126 1174 1187 1260 1282 1305 1325 1335 1380 1418 1428 1456 2757 2898 2911 2946 2950 2967 3040 3066", "structure_Å": "C1 0.00 0.00 1.48; H2 0.72 -0.85 1.35; C3 0.56 1.34 1.86; H4 1.64 1.27 2.05; C5 -0.18 2.00 3.02; H6 0.19 3.03 3.16; H7 0.06 1.43 3.94; C8 -1.70 2.01 2.83; H9 -2.20 2.25 3.79; H10 -1.99 2.82 2.14; C11 -2.21 0.66 2.35; H12 -3.29 0.92 1.07; H13 -3.12 0.29 2.82; C14 -1.29 -0.34 1.94; H15 -1.61 -1.39 1.92; Ti(s) 0.97 -0.65 -0.81; Ti(s) -1.89 0.61 -0.10; Si(s) 0.33 2.18 0.10; Si(s) -4.59 0.58 -0.04"}}, "run_times": ["a search for a fragment's poses with the learned potential PET-MAD (79 atoms): 641 s on 16 vCPUs (Intel Xeon).", "a search for a step's saddles with the learned potential PET-MAD (79 atoms): 1,113 s on 16 vCPUs (AMD EPYC).", "rev-vdW-DF2 search for a saddle and its ends in our DFT code, with the learned potential PET-MAD choosing the steps, 2 runs (79 atoms): 231 to 671 s each on 16 vCPUs (AMD EPYC).", "rev-vdW-DF2 relaxation of a slab in our DFT code (64 atoms): 52 s on 16 vCPUs (Intel Xeon).", "rev-vdW-DF2 single point on a slab in our DFT code, with a search for lower electronic states, 3 runs (64 to 79 atoms): 60 to 227 s each on 16 vCPUs (AMD EPYC, Intel Xeon).", "r²SCAN+rVV10 single point on a slab in our DFT code, with a search for lower electronic states, 2 runs (64 to 79 atoms): 114 to 346 s each on 16 vCPUs (AMD EPYC, Intel Xeon).", "optB88-vdW single point on a slab in our DFT code, with a search for lower electronic states, 2 runs (64 to 79 atoms): 72 to 104 s each on 16 vCPUs (Intel Xeon).", "RPBE single point on a slab in our DFT code, with a search for lower electronic states, 2 runs (64 to 79 atoms): 25 to 32 s each on 16 vCPUs (AMD EPYC, Intel Xeon).", "searches for saddles and their ends with a learned potential, and not DFT (79 atoms): 21 s on one shared H100.", "rev-vdW-DF2 force constants of an adsorbate by finite differences in our DFT code, 3 runs (79 atoms): 366 to 1,035 s each on 16 vCPUs (AMD EPYC, Intel Xeon)."]}